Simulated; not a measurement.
{"formula": "BaGa2As2", "space_group": "P2_1/c", "property": "point defect", "of": {"defect": "interstitial H"}, "method": {"name": "DD-RSH-CAM supercell at one k-point, with the atoms held where r²SCAN+rVV10 left them after a search in PBEsol, and corrected for its size", "program": "VASP 6.6.1, with our DFT code for the band gap and the permittivities, and pydefect 0.10.1 for the correction", "known_error": "Hydrogen's levels were 0.13 eV from measured ones on average in eight semiconductors."}, "notes": ["Charges from +1 to −1 were calculated, in a supercell of 60 atoms whose images lie 9.9 Å apart. There, at one mean-value k-point, away from Γ, VASP relaxed 14 defect structures with PBEsol, and then, with r²SCAN+rVV10, the best at each charge that the defect held. A relaxation stops, often at its first step in the second functional, once it is predicted to gain under 4 meV more in the first or 8 meV in the second, and that gain is counted. One that runs out of steps may have up to 50 meV left. The size correction (after Kumagai and Oba) uses a static permittivity of 18 to 21 by axis.", "Only its likeliest places were calculated, so a lower one may have been missed. Only the nearest neighbours are listed, so longer bonds may be left out.", "The remaining notes are on the crystal's structure and ground state.", "The gap in r²SCAN+rVV10 is typically 20 to 30% too narrow, by our tests."], "caution": "The crystal's structure or ground state is in some doubt; see the notes after the results.", "structure": {"cell": {"a": 7.475, "b": 9.888, "c": 7.627, "beta": 115.39}, "sites": [["Ba", "4e", 0.0867, 0.1009, 0.2808], ["Ga", "4e", 0.4378, 0.0137, 0.7593], ["Ga", "4e", 0.4446, 0.7101, 0.8691], ["As", "4e", 0.2351, 0.6805, 0.0488], ["As", "4e", 0.2881, 0.1106, 0.9695]], "relaxed_in": "r²SCAN+rVV10", "starting_structure": "a measured one from the Crystallography Open Database"}, "values": {"host_band_gap_eV": 1.71, "stable_charges": [1, -1], "transition_levels": [{"charges": "+1/-1", "above_valence_band_eV": 0.96, "below_conduction_band_eV": 0.75}]}, "ground_state": {"method": "r²SCAN+rVV10", "program": "our DFT code", "energy_above_hull_meV_per_atom": 0, "magnetic_order": "none"}, "notes_on_the_results": {"notes": ["VASP then ran DD-RSH-CAM on three of the defect's structures and on the perfect cell, with the atoms held. Those are the states that were stable in r²SCAN or might become so, and the hybrid hasn't tested any other charge. The valence-band top is the perfect cell's highest level, moved by r²SCAN's step from its k-point to the true top, and the gap of 1.7 eV is DD-RSH-CAM's by our DFT code. DD-RSH-CAM's share of exact exchange falls from 100% at short range to 9% at long range, which is the inverse of the crystal's electronic permittivity, and is half way between at 0.4 Å.", "As the Fermi level rises through the gap, the defect's charge goes from +1 to −1. (+1/−1) lies 0.96 eV above the valence-band top and 0.75 eV below the conduction-band bottom. It takes more than one electron at once (negative U), and there the charge 0 lies 0.70 eV higher.", "Counting from the valence-band top, the study from r²SCAN+rVV10's energies, in HSE06's gap of 1.7 eV, has (+1/−1) at 0.84 eV. That puts (+1/−1) 0.89 eV below HSE06's conduction-band bottom.", "At a charge of +1, it has 2 Ga at 1.69 Å. At a charge of −1, it has 1 Ga at 1.73 Å.", "The remaining notes are on the crystal's structure and ground state.", "Learned potentials relaxed some other structures of this formula and put them higher, and DFT didn't calculate them, so one may still be lower."]}, "run_times": {"this_property": ["Our DFT code, r²SCAN DFPT permittivity and Born charges with their ground state (20 atoms, 45 k-points, 144-point k-mesh for the density and further k-points of its own for the field's response): 4.7 min on 16 vCPUs (AMD EPYC).", "Our DFT code, RPA@r²SCAN dielectric matrix at one q-point with its ground state (20 atoms, 2 k-points, 2,125 empty bands, 100 eV screening cutoff): 1.7 min on 16 vCPUs (AMD EPYC).", "Our DFT code, DD-RSH-CAM single point (20 atoms, 45 k-points): 4.6 min on 32 vCPUs (AMD EPYC).", "Our DFT code, DD-RSH-CAM's screened stand-in single point with band energies (20 atoms, 45 k-points, bands at 4 k-points): 8.0 min on 32 vCPUs (AMD EPYC).", "Our DFT code, r²SCAN single point, 2 runs (20 atoms): 14 s (3×3×3 k-mesh) and 37 s (90 k-points) on 4 vCPUs.", "Our DFT code, r²SCAN single point with band energies, 4 runs (20 atoms): from 20 s (3×3×3 k-mesh, bands at 26 k-points) to 63 s (3×3×3 k-mesh, bands at 44 k-points) on 4 vCPUs, summing to 2.4 min.", "Our DFT code, r²SCAN single point with band energies, 2 runs (20 atoms, 3×3×3 k-mesh): 9 s (bands at 17 k-points) and 13 s (bands at 44 k-points) on 16 vCPUs (AMD EPYC).", "Our DFT code, HSE06 single point with band energies (20 atoms, 3×3×3 k-mesh, bands at 4 k-points): 3.0 min on 32 vCPUs (AMD EPYC).", "Our DFT code, r²SCAN DFPT Γ-point phonons, permittivity and Born charges with their ground state (20 atoms, 45 k-points, 144-point k-mesh for the density and further k-points of its own for the field's response): 14 s on one H100 GPU.", "pydefect, finite-size charge corrections, 16 runs: 2 to 3 s each on 4 vCPUs (AMD EPYC), summing to 39 s.", "Its runs, timed or not, include those on the perfect crystal, and the semilocal search for the defect's structures."]}}